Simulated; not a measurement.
{"material": "rutile TiO₂ with 2 Sc for Ti and 1 O vacancy in 8 formula units, in the lowest arrangement found, as a (110) film clamped to the lattice of MoO₂", "wanted": "its permittivity, soft modes and gap, as a capacitor's dielectric", "series": ["rutile TiO₂ with 2 M for Ti and 1 O vacancy in 8 formula units, in the lowest arrangement found, as a (110) film clamped to the lattice of MoO₂: M changes", "rutile TiO₂ with 2 Sc for Ti and 1 O vacancy in 8 formula units, in the lowest arrangement found, as a (110) film clamped to the lattice of an electrode: the electrode changes", "rutile TiO₂ with 2 Sc for Ti and 1 O vacancy in 8 formula units, in the lowest arrangement found, as a (hkl) film clamped to the lattice of MoO₂: the film's plane changes"], "method": "Plane-wave PAW DFT in VASP 6.6.1 (a patched build, r10), at 0 K and without spin, in a neutral periodic cell, Ti₆Sc₂O₁₅. It has a cutoff of 600 eV, mostly the GW potentials, a correction for Pulay stress, and 16 k-points, moved a quarter of a step off Γ. The learned potential PET-MAD relaxed all 16 distinct arrangements of the added and missing atoms, and the film keeps the stress-free cell's. It then searched for distortions from 33 shaken starts, and PBEsol relaxed its lowest 2 minima and went on from the lowest. The arrangements had two searches, of which the second and longer favoured symmetric ones, and replaced the first only if PBEsol put it 3 meV per formula unit lower. As the cell repeats, its added Sc atoms form endless sheets of sites under 4.7 Å apart. Each functional relaxed the atoms and the lattice itself, and went on downhill wherever a vibration at Γ was unstable, alone or with a strain, whose stiffness was taken from the learned potential. So only distortions with this cell's period were tried. The film is a bulk cell with no surfaces, which can stretch and shear out of its plane. Its strain is counted from the stress-free cell's lattice in the same functional, with the shear that its dopants' order gives it, and is positive in tension. The electrode gives only its lattice, which is relaxed in that functional without spin, in a cell that lets its Mo atoms pair. The misfit is between the two crystals' lattices, each averaged to its ideal phase's symmetry. Force constants are by central differences: along all 66 directions in PBEsol, and along the soft and polar ones (8 in r²SCAN+rVV10 and 11 in the LDA) in the others, with PBEsol's between the rest. Optical permittivities and Born charges are by perturbation theory, which VASP doesn't have for meta-GGAs. So each permittivity that is labelled r²SCAN+rVV10 has that functional's structure and forces, but PBEsol's optical part and Born charges on that structure. For fields of 1 MV/cm, the atoms are relaxed at fixed strain under the field's forces on their zero-field Born charges, with the symmetry that the field leaves. Gaps are on a finer mesh through Γ. A hybrid's is for the r²SCAN+rVV10 structure, as PBEsol's gap there plus the hybrid's change from it on a coarse mesh. The dielectric-dependent hybrid is PBE0 with its share of exact exchange set to 1 over PBEsol's mean optical permittivity there.", "definitions": "Permittivities are relative and at fixed strain, for one domain with classical ions at 0 K, and have no part from moving walls, hopping defects or carriers. a, b and c are the conventional axes of the ideal rutile structure, as this cell deforms them. Where it shears them, values along a, b and c are along the three perpendicular directions that lie nearest to them. A mean is a third of the trace. A numerical range is for every force constant being 0.1 eV/Å² stiffer or softer, and a permittivity is given as over a value where a direction that carries a dipole is too flat to resolve. The permittivity between two fields is the change in electric displacement over the change in field, each applied to the relaxed cell. An axis's soft mode is the lowest transverse vibration that gives at least a tenth of the ions' permittivity along it, or else the one that gives most. Where several give about a tenth, a slight change in the forces can change which that is. Even with no strain, a film's plane can split equal vibrations, and so their share. A negative frequency is an imaginary one. A polar distortion is one that allows a polarisation which the ions on their ideal sites wouldn't, and may be only a dopant's off-centring. Shifts are from the nearest ideal sites, less the anions' mean shift. Their polarisation has no part from the electrons, and includes that of the atoms that move around a dopant or vacancy, which isn't ferroelectricity. Space groups hold within 0.012 Å, and coordinations are Hoppe's effective ones. A cell's framework is the bonds of the cations on Ti's sites, up to 1.3 times each one's mean length. The cell counts as its phase while it keeps most of the ideal framework's bonds, gains few others, and keeps roughly its shape, so it may be tilted, distorted, or rebuilt around a dopant.", "known_errors": ["Against measurements, where the first method is judged by marks that were set beforehand. In these checks alone, a cell with any polar distortion counts as having a 1/ε of 0, since none of the measured crystals is ferroelectric.", "1/ε of rutile, anatase, SnO₂ and GeO₂ at room temperature, in r²SCAN+rVV10, PBEsol and the LDA: 7 values are off by a mean 27%, 31% and 21%, or with signs −23%, −31% and −19% (mark 20%). That misses.", "1/ε of rutile, titanates and BaZrO₃ under 50 K, in r²SCAN+rVV10, PBEsol and the LDA: 6 values are off by a mean 32%, 49% and 31%, or with signs −27%, −49% and −2.7% (mark 20%). That misses.", "1/ε between undoped oxides or their axes, in r²SCAN+rVV10, PBEsol and the LDA: 20 changes are off by 23%, 24% and 26% of their mean size (mark 50%); the sign is right in 20, 20 and 20 of 20 (mark 80%). That passes. Scored again afterwards, with each polar cell's own permittivity: 20 changes are off by 24%, 26% and 26% of their mean size; the sign is right in 20, 19 and 20 of 20.", "1/ε with doping or alloying, in rutile, perovskites and MgO, where Al in rutile has only a sign, in r²SCAN+rVV10, PBEsol and the LDA: 7 changes are off by 132%, 122% and 136% of their mean size (mark 50%); the sign is right in 8, 5 and 7 of 10 (mark 80%). That misses. Scored again afterwards, with each polar cell's own permittivity: 7 changes are off by 62%, 72% and 63% of their mean size; the sign is right in 8, 6 and 7 of 10.", "Anatase's soft mode under strain, with no measurement on strained rutile, in r²SCAN+rVV10, PBEsol and the LDA: 3 changes are off by 113%, 121% and 62% of their mean size (mark 50%); the sign is right in 3, 3 and 3 of 3 (mark 100%). That misses.", "SrTiO₃'s permittivity between ±1 MV/cm at room temperature, from a fit that is probably extrapolated, and which of two directions in rutile a field lowers more, in r²SCAN+rVV10, PBEsol and the LDA: 1 value is off by 39%, 54% and 17%, or with signs 39%, 54% and 17% (mark 30%); the sign is right in 1, 1 and 1 of 1 (mark 100%). That misses.", "Undoped oxides' soft modes at room temperature, in r²SCAN+rVV10, PBEsol and the LDA: 11 values are off by a mean 17%, 27% and 15%, or with signs −14%, −27% and −9% (mark 15%). That misses.", "Lattice constants from rutile to RuO₂, IrO₂ and SnO₂, in r²SCAN+rVV10, PBEsol and the LDA: 6 changes are off by 10%, 17% and 16% of their mean size (mark 20%); the sign is right in 6, 6 and 6 of 6 (mark 100%). That passes.", "Undoped oxides' lattice constants at room temperature, in r²SCAN+rVV10, PBEsol and the LDA: 12 values are off by a mean 0.2%, 0.3% and 1.2%, or with signs −0.2%, −0.3% and −1.2% (mark 0.5%). That passes.", "Undoped oxides' optical permittivity, which for the first method is PBEsol's on its structure, in r²SCAN+rVV10, PBEsol and the LDA: 7 values are off by a mean 15%, 16% and 15%, or with signs 15%, 16% and 15% (mark 10%). That misses.", "Undoped oxides' gaps, mostly optical ones, in HSE06, the dielectric-dependent hybrid, r²SCAN+rVV10, PBEsol and the LDA: 18 values are off by a mean 8%, 6%, 29%, 42% and 40%, or with signs −2.6%, 3.0%, −29%, −42% and −40% (mark 10%); 11 changes are off by 38%, 20%, 38%, 48% and 43% of their mean size (mark 50%); the sign is right in 10, 11, 10, 9 and 10 of 11 (mark 80%). That passes.", "Undoped rutile TiO₂ is much too soft here. Its permittivity in r²SCAN+rVV10 is about 270 along a and 440 along c, against a measured 90 and 167 at room temperature, and 115 and 251 at 4 K (Samara and Peercy). So it probably turns polar too readily with strain or dopants. In PBEsol even the stress-free crystal distorts, by its vibration at (½, ½, ¼), which the real one doesn't.", "A ferroelectric cell's permittivity is that of one frozen domain. So a dopant or strain that makes it more polar can lower it here, and yet raise it at room temperature, by bringing the Curie point nearer. No such permittivity has a check against measurements.", "A finer k-mesh moved a soft mode's force constant by up to 0.1 eV/Å² in rutile, anatase and SrTiO₃, which is about 3% of a permittivity of 100, and 30% of one of 1,000. Equivalent axes can differ by as much. Four cases were repeated whole on finer meshes, which moved their gaps by under 1%.", "In the first 63 repeats in Quantum ESPRESSO, with other potentials, PBEsol's 1/ε differed by a median 3%. Soft crystals differed more: KTaO₃'s permittivity was about 330 here and 2,500 there, and BaO's 109 and 75.", "A doped cell is one arrangement, and not an average over them. So the arrangement, and the cell's shape, can decide the sign of a change, and of a trend with the share.", "The learned potential slightly favours polar forms. Of the first 135 cells that were searched again from another seed, two ended lower, by 1 and 4 meV per formula unit. "], "doubts": ["Some of these results are doubtful; see the notes after them."], "static_permittivity_normal_to_the_film": {"r²SCAN+rVV10": 10.4, "PBEsol": 10.1, "LDA": 10.7}, "static_permittivity_along_a_b_c": {"r²SCAN+rVV10": [29.9, 30.9, 24.1], "PBEsol": [28.5, 29.0, 24.6], "LDA": [30.7, 31.4, 24.6]}, "mean_static_permittivity": {"r²SCAN+rVV10": 28.3, "PBEsol": 27.3, "LDA": 28.9}, "principal_static_permittivities": {"r²SCAN+rVV10": [10.4, 24.1, 50.4], "PBEsol": [10.1, 24.6, 47.3], "LDA": [10.7, 24.6, 51.4]}, "optical_permittivity_along_a_b_c": {"PBEsol on the r²SCAN+rVV10 structure": [5.11, 5.17, 5.99], "PBEsol": [5.02, 5.07, 5.9], "LDA": [5.2, 5.25, 6.09]}, "normal to the film": {"static_permittivity's_numerical_range": {"r²SCAN+rVV10": [10.4, 10.5], "PBEsol": [10.1, 10.2], "LDA": [10.6, 10.7]}, "permittivity_between_fields_of_±1_MV_per_cm": {"r²SCAN+rVV10": 10.4, "PBEsol": 10.1, "LDA": 10.6}, "polarisation_gained_in_each_field_uC_per_cm2": {"r²SCAN+rVV10": [0.83, 0.83], "PBEsol": [0.81, 0.81], "LDA": [0.86, 0.85]}, "energy_stored_in_each_field_J_per_cm3": {"r²SCAN+rVV10": [0.42, 0.41], "PBEsol": [0.41, 0.4], "LDA": [0.43, 0.43]}}, "soft_mode_along_a_b_c_per_cm": {"r²SCAN+rVV10": [174, 174, 353], "PBEsol": [172, 172, 351], "LDA": [171, 171, 353]}, "its_share_of_the_ions'_permittivity": {"r²SCAN+rVV10": [0.42, 0.4, 0.47], "PBEsol": [0.33, 0.32, 0.59], "LDA": [0.41, 0.39, 0.53]}, "the_cell's_lowest_and_highest_optical_vibration_per_cm": {"PBEsol": [87, 870]}, "gap_eV": {"r²SCAN+rVV10": 2.98, "PBEsol": 2.63, "LDA": 2.54, "HSE06": 4.2, "dielectric-dependent hybrid": 4.32}, "dielectric-dependent_hybrid's_share_of_exact_exchange": 0.184, "space_group": {"r²SCAN+rVV10": "Cm, with a polar distortion", "PBEsol": "Cm, with a polar distortion", "LDA": "Cm, with a polar distortion"}, "a_b_c_A": {"r²SCAN+rVV10": [4.994, 4.983, 2.782], "PBEsol": [5.032, 5.022, 2.775], "LDA": [4.946, 4.932, 2.759]}, "angles_deg": {"r²SCAN+rVV10": [90.0, 90.0, 83.5], "PBEsol": [90.0, 90.0, 82.5], "LDA": [90.0, 90.0, 84.0]}, "volume_per_formula_unit_A3": {"r²SCAN+rVV10": 34.4, "PBEsol": 34.77, "LDA": 33.48}, "mean_polar_shift_of_Ti_along_a_b_c_A": {"r²SCAN+rVV10": [0.1, 0.062, 0.0], "PBEsol": [0.108, 0.066, 0.0], "LDA": [0.094, 0.061, 0.0]}, "polarisation_of_the_ions'_shifts_by_formal_charges_uC_per_cm2": {"r²SCAN+rVV10": 4.0, "PBEsol": 4.4, "LDA": 3.5}, "as_a_film": {"normal_along_a_b_c": [0.71, 0.71, 0.0], "electrode's_a_c_A": {"r²SCAN+rVV10": [4.848, 2.781], "PBEsol": [4.846, 2.773], "LDA": [4.814, 2.758]}, "strain_of_a_c_that_sets_the_plane_percent": {"r²SCAN+rVV10": [4.55, -8.97], "PBEsol": [4.28, -8.86], "LDA": [4.75, -8.77]}, "mean_stress_in_the_plane_GPa": {"r²SCAN+rVV10": -4.0, "PBEsol": -2.8, "LDA": -3.1}, "energy_over_the_stress-free_cell_meV_per_formula_unit": {"r²SCAN+rVV10": 289.3, "PBEsol": 241.2, "LDA": 279.2}}, "what_explains_them_in_r²SCAN+rVV10": {"by_element": {"Ti": {"mean_bond_A": 1.895, "shortest_bond_A": 1.71, "coordination": 4.9, "largest_shift_A": 0.53, "mean_PBEsol_born_charge_along_a_b_c_e": [4.76, 4.88, 5.91]}, "Sc": {"mean_bond_A": 2.042, "shortest_bond_A": 2.027, "coordination": 5.0, "largest_shift_A": 0.46, "mean_PBEsol_born_charge_along_a_b_c_e": [3.67, 3.71, 4.71]}, "O": {"largest_shift_A": 0.22, "mean_PBEsol_born_charge_along_a_b_c_e": [-2.39, -2.45, -2.99]}}, "framework's_bonds": {"ideal": 45, "lost": 3, "new": 0}, "cations_on_the_sites_beside_each_anion_vacancy": ["Ti Ti Ti"], "valence_edge": {"over_the_mean_potential_at_the_oxygen_cores_eV": 122.28, "elements'_shares": {"O": 0.97}}, "conduction_edge": {"over_the_mean_potential_at_the_oxygen_cores_eV": 125.26, "elements'_shares": {"Ti": 0.85, "O": 0.12}}}, "changes": {"from": "rutile TiO₂ with 2 Sc for Ti and 1 O vacancy in 8 formula units, in the lowest arrangement found, as a (110) film at 0% biaxial strain", "1000 over the static permittivity normal to the film": {"r²SCAN+rVV10": 43.7, "PBEsol": 46.7, "LDA": 46.0, "methods_agree_on_the_sign": "yes"}, "1000 over the mean static permittivity": {"r²SCAN+rVV10": 9.0, "PBEsol": 11.6, "LDA": 8.0, "methods_agree_on_the_sign": "yes"}, "the permittivity between fields of ±1 MV/cm normal to the film": {"r²SCAN+rVV10": -8.7, "PBEsol": -9.1, "LDA": -10.3, "methods_agree_on_the_sign": "yes"}, "the gap, in eV": {"r²SCAN+rVV10": 0.29, "PBEsol": 0.31, "LDA": 0.28, "HSE06": 0.27, "dielectric-dependent hybrid": 0.44, "methods_agree_on_the_sign": "yes"}}, "r²SCAN+rVV10_structure": {"cell_A": [[5.273, 5.251, 0.0], [4.7, -4.699, 0.0], [-4.986, -0.276, -5.565]], "fractional_positions": {"Ti": "0.3568 0.8785 0.7763; 0.0805 0.6023 0.2237; 0.8834 0.3872 0.7422; 0.3224 0.2399 0.5000; 0.6411 0.1450 0.2578; 0.8163 0.7648 0.5000", "Sc": "0.9418 0.0017 0.0043; 0.4375 0.4974 0.9957", "O": "0.3773 0.1613 0.7332; 0.3736 0.5669 0.7312; 0.0661 0.7545 0.5000; 0.1425 0.3358 0.2688; 0.1441 0.9281 0.2668; 0.1731 0.5055 0.0111; 0.8712 0.0635 0.7375; 0.8671 0.6713 0.7342; 0.5704 0.2472 0.5000; 0.9264 0.2499 0.5000; 0.6330 0.4371 0.2658; 0.3210 0.9995 0.0074; 0.6620 0.9944 0.9889; 0.6337 0.8260 0.2625; 0.8136 0.4921 0.9926"}}, "notes_on_the_results": {"doubts": ["The dopants have one of several orientations to the film, the same at every strain. In the stress-free cell, PBEsol's permittivity is 19.2 normal to this plane, and 19.2 to 59.4 over the planes that are equivalent without dopants or distortions.", "Since the film keeps the shear of its dopants' order, lengths in its plane differ by up to 3.1% in r²SCAN+rVV10 from those of an unsheared film on that electrode, whose permittivity could differ by tens of percent."]}, "run_times": ["a search with the learned potential PET-MAD, 3 runs (12 to 23 atoms): 35 to 118 s each on 16 vCPUs (AMD EPYC, Intel Xeon).", "a search with the learned potential PET-MAD (23 atoms): 119 s on 32 vCPUs (AMD EPYC).", "PBEsol relaxation in VASP, 6 runs (12 to 23 atoms): 153 to 350 s each on 16 vCPUs (AMD EPYC, Intel Xeon).", "PBEsol forces on displaced atoms in VASP, 10 runs (23 atoms): 800 to 3,994 s each on 16 vCPUs (AMD EPYC, Intel Xeon).", "r²SCAN+rVV10 relaxation in VASP, 3 runs (12 to 23 atoms): 631 to 1,254 s each on 16 vCPUs (AMD EPYC, Intel Xeon).", "PBEsol permittivity and Born charges by perturbation theory in VASP, 3 runs (23 atoms): 1,203 to 1,629 s each on 16 vCPUs (AMD EPYC).", "r²SCAN+rVV10 forces on displaced atoms in VASP, 8 runs (23 atoms): 594 to 868 s each on 16 vCPUs (AMD EPYC, Intel Xeon).", "r²SCAN+rVV10 relaxation under constant forces in VASP, 2 runs (23 atoms): 911 to 1,760 s each on 16 vCPUs (AMD EPYC, Intel Xeon).", "r²SCAN+rVV10 levels on a fine mesh in VASP (23 atoms): 390 s on 16 vCPUs (Intel Xeon).", "PBEsol relaxation under constant forces in VASP, 2 runs (23 atoms): 150 to 251 s each on 16 vCPUs (AMD EPYC, Intel Xeon).", "PBEsol levels on a fine mesh in VASP, 3 runs (23 atoms): 257 to 459 s each on 16 vCPUs (AMD EPYC).", "LDA relaxation in VASP, 3 runs (12 to 23 atoms): 331 to 391 s each on 16 vCPUs (AMD EPYC).", "LDA forces on displaced atoms in VASP, 6 runs (23 atoms): 229 to 1,025 s each on 16 vCPUs (AMD EPYC, Intel Xeon).", "LDA permittivity and Born charges by perturbation theory in VASP (23 atoms): 1,306 s on 16 vCPUs (AMD EPYC).", "LDA relaxation under constant forces in VASP, 2 runs (23 atoms): 201 to 334 s each on 16 vCPUs (AMD EPYC, Intel Xeon).", "LDA levels on a fine mesh in VASP (23 atoms): 438 s on 16 vCPUs (AMD EPYC).", "HSE06 single point in VASP, 2 runs (23 atoms): 516 to 594 s each on 32 vCPUs (AMD EPYC).", "dielectric-dependent hybrid single point in VASP (23 atoms): 566 s on 32 vCPUs (AMD EPYC)."]}